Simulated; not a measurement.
{"formula": "HoN", "space_group": "Fm-3m", "property": "the gap and the moments in a hybrid functional", "method": {"name": "a hybrid functional, starting from the crystal as relaxed in r²SCAN", "program": "dft", "settings": {"hybrid": "B3LYP"}, "run_in": "B3LYP", "as_run": ["The DFT code calculated the crystal as relaxed in r²SCAN, with no atom moved, in B3LYP, which has 20% exact exchange at every range, with parameters fitted to molecules."], "in_general": "Bands and any moments are made self-consistent in the hybrid from the ground state's magnetic order, with atoms held and without spin–orbit coupling. The less a crystal screens, the more exact exchange it needs. In our tests against 125 nonmagnetic solids' measured gaps, HSE06 was mostly nearer where PBE0 gave under 5 eV, which averaged 0.5 too wide. PBE0 was nearer above. Beyond 6.5 eV both fell short. The DFT code gives the levels and the moments, and our own scripts find the band edges among them.", "caveats": ["The 4f electrons of Ho are held in the core, so these bands lack their levels, some of which may really lie inside a gap.", "Our PAW files hold the 4f electrons of Ho in the core, as those of a trivalent ion, so its 4f moments and levels are left out unless a method treats that shell by name."]}, "notes": ["The DFT code calculated the crystal as relaxed in r²SCAN, with no atom moved, in B3LYP, which has 20% exact exchange at every range, with parameters fitted to molecules.", "The 4f electrons of Ho are held in the core, so these bands lack their levels, some of which may really lie inside a gap."], "structure": {"cell": {"a": 4.85}, "sites": [["Ho", "4a", 0, 0, 0], ["N", "4b", 0.5, 0.5, 0.5]], "relaxed_in": "r²SCAN", "starting_structure": "a measured one from the Crystallography Open Database"}, "values": {"band_gap_by_B3LYP_in_eV": 1.36}, "notes_on_the_results": {"notes": ["Band gap (B3LYP): 1.36 eV, indirect, from Γ to X. The least direct gap is 1.79 eV, at X. r²SCAN's own gap is 0.41 eV, and its least direct gap is 0.81 eV."]}, "run_times": {"this_calculation": ["B3LYP single point (2 atoms, 8×8×8 k-mesh): 5 s on 16 vCPUs (Intel Xeon)."]}}